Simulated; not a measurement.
{"formula": "La2Mg4IrPd", "space_group": "Amm2", "property": "Mössbauer parameters", "of": {"nucleus": "193Ir"}, "method": {"name": "r²SCAN", "program": "dft", "known_error": "These runs use's own PAW data, which differ from the ground state's."}, "notes": ["Spin–orbit coupling is left out, which can move the gradients at and beside Ir. In our tests it moved some heavy elements' by next to nothing, and Bi's in Bi₂Se₃ by over half.", "Where the asymmetry is near 1, the signs and Vzz's axis say little."], "structure": {"cell": {"a": 8.404, "b": 4.247, "c": 10.45}, "sites": [["La", "2a", 0, 0, 0], ["La", "2b", 0.5, 0, 0.1242], ["Mg", "4c", 0.1908, 0, 0.7204], ["Mg", "4c", 0.3012, 0, 0.4076], ["Ir", "2a", 0, 0, 0.2901], ["Pd", "2b", 0.5, 0, 0.8401]], "relaxed_in": "r²SCAN", "starting_structure": "a calculated one from the Open Quantum Materials Database"}, "values": {"sites": {"Ir": {"isomer_shift_mm_per_s": 1.7, "quadrupole_splitting_mm_per_s": 4.71, "Vzz_1e21_V_per_m2": 26.6, "asymmetry": 0.98}}}, "ground_state": {"method": "r²SCAN", "program": "dft", "energy_above_hull_meV_per_atom": 1, "magnetic_order": "none"}, "notes_on_the_results": {"notes": ["The parameters are for atoms at rest. Velocities are for the γ ray of 73 keV. The splitting has the sign of eQVzz, for the ground level's tabulated quadrupole moment Q of +751 mb (Stone, IAEA, INDC(NDS)-0833, 2021).", "At Ir the asymmetry is so near 1 that the quadrupole splitting and Vzz have no sign.", "By Löwdin's projections in the DFT code, Ir's d orbitals hold 8.52 electrons, and dxy + dx²−y² − (dxz + dyz)/2 − dz² is −0.06, with z along the axis of Vzz. These counts move charge from anions to cations, so they compare only between sites with like neighbours, and to about 0.03 electron. A positive imbalance makes Vzz more positive, but uneven p orbitals, which aren't counted, often outweigh it.", "The isomer shift is against Ir metal, from the density at the nucleus by a straight line that is fitted to the measured shifts of 7 sites. So few sites make the known error itself unsure, and five of them are complex ions, which we calculated in salts of our own choice."]}, "run_times": {"this_property": ["r²SCAN single point with electric field gradients (8 atoms, 2,160 k-points): 2.3 min on 4 vCPUs (Intel Xeon).", "r²SCAN single point with electric field gradients on a coarser k-mesh as a check (8 atoms, 1,024 k-points): 3.0 min on 4 vCPUs (Intel Xeon).", "r²SCAN single point (8 atoms, 480 k-points): 38 s on 4 vCPUs (AMD EPYC).", "Together these used 24 vCPU-minutes."]}}